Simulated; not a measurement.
{"formula": "Zr4IrZn3", "space_group": "Pmmm", "property": "orbital make-up of the electronic states", "method": {"name": "r²SCAN, with Löwdin's projections of the states", "program": "our DFT code", "known_error": "In our tests on 61 crystals, our DFT code and VASP agreed within 0.05 eV on a centre and 1 point on a share nine times in ten, but another choice of orbitals often changes a share by 10 to 60% of itself, and typically moves a centre by 0.1 eV, or by 0.3 for an early metal's d and 0.7 for a metal's p."}, "notes": ["Our DFT code projects the states on free atoms' orbitals, made orthogonal by Löwdin's method, and our own script averages over energy, so counts and shares are approximate.", "A shell's centre is the mean energy of the middle 80% of its filled states, over all its element's atoms, and its marks are the means around their 10% and 90% points. Its count includes its share of the bonds, so a formally empty shell has one too.", "In our tests against measurement (in arXiv:1505.05245 and arXiv:2007.11150), r²SCAN put the d states of Zn and Cd 1.6 to 3.2 eV too high.", "Energies are from the Fermi level, and states are counted down to −12 eV, or −17 for Zr 4d and Zn 3d. A shell may have gaps between its marks, so its centre is a mean and needn't be a level. Weight in a distant band can pull a mark far out, and the centre too.", "Densities of states are of both spins, and are converged to about 5%, except beside narrow peaks and in dips. Those at the Fermi level are averaged over about 0.1 eV, so beside a steep edge they take in its tail.", "The rest of the states lies in shells that aren't named, such as most elements' outer s, or in no orbital, as between the atoms. Most metals' empty p shells aren't projected on, so their neighbours' counts and shares take in part of that weight.", "These states are calculated without spin–orbit coupling, which would split Ir 5d."], "structure": {"cell": {"a": 3.397, "b": 4.65, "c": 9.218}, "sites": [["Zr", "1a", 0, 0, 0], ["Zr", "1c", 0, 0, 0.5], ["Zr", "2r", 0, 0.5, 0.2441], ["Ir", "1f", 0.5, 0.5, 0], ["Zn", "1h", 0.5, 0.5, 0.5], ["Zn", "2s", 0.5, 0, 0.2544]], "relaxed_in": "r²SCAN", "starting_structure": "a calculated one from the Alexandria database"}, "values": {"filled_shells": {"Zr 4d": {"electrons_per_atom": 3.4, "centre_eV": -2.32, "lower_mark_eV": -5.3, "upper_mark_eV": -0.6}, "Ir 5d": {"electrons_per_atom": 7.9, "centre_eV": -3.53, "lower_mark_eV": -4.7, "upper_mark_eV": -2.0}, "Zn 3d": {"electrons_per_atom": 9.9, "centre_eV": -7.59, "lower_mark_eV": -7.7, "upper_mark_eV": -7.4}}, "states_at_the_fermi_level_per_eV_per_atom": 0.54, "mean_states_per_eV_per_atom_in_ranges_from_the_fermi_level": {"−1.5 to 0 eV": 0.62, "−0.3 to 0 eV": 0.37, "0 to 0.3 eV": 0.71, "0 to 1.5 eV": 0.95}, "shares_at_the_fermi_level_percent": {"Zr 4d": 73, "Ir 5d": 13, "Zn 3d": 1, "the rest": 13}, "states_at_the_fermi_level_per_eV_per_atom_of_its_element": {"Zr 4d": 0.79, "Ir 5d": 0.58, "Zn 3d": 0.009}}, "ground_state": {"method": "r²SCAN", "program": "our DFT code", "energy_above_hull_meV_per_atom": 44, "magnetic_order": "none"}, "notes_on_the_results": {"notes": ["Within 1.5 eV of the Fermi level the density of states, per eV and atom and averaged over about 0.1 eV, is highest (1.09) at +1.10 eV. Within 1.5 eV of the Fermi level it is lowest (0.25) at −0.30 eV."]}, "run_times": {"this_property": ["Our DFT code, r²SCAN single point with density of states (8 atoms, 352 k-points, 1,862-point k-mesh for the density of states): 20 s on 16 vCPUs (AMD EPYC)."]}}